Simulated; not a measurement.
{"material": "amorphous Si₃₉Zr₃₁Ta₃₀ oxide", "nominal_atomic_percent": {"O": 68.25, "Si": 12.38, "Ta": 9.52, "Zr": 9.84}, "how_its_cells_were_made": "The learned potential PET-MAD-S 1.6 cooled 6 melts of about 103 atoms (starting temperature 4400 to 4500 K) at 96 to 99 K/ps, with its pressure corrected to DFT's, to 45% of their starting temperature, and then to 300 K in a few ps. VASP, in r²SCAN+rVV10 without spin, then relaxed each glass's atoms and volume at 0 K. Springs kept the hot anions from pairing. So fast a quench leaves more disorder than a real glass has, and the composition may really crystallise or unmix.", "cell": "Number 1 of 6. One cell's values scatter about the glass's.", "atoms_in_the_cell": {"O": 69, "Si": 12, "Ta": 10, "Zr": 10}, "structure": {"method": "A learned potential's quench, last relaxed in r²SCAN+rVV10 by our DFT code.", "cubic_cell_side_angstrom": 11.138, "positions_angstrom": {"O": [[5.56, 1.99, 11.04], [3.28, 3.26, 10.85], [6.2, 4.44, 0.65], [7.08, 9.19, 9.02], [1.95, 8.8, 4.72], [1.31, 3.85, 5.45], [3.54, 5.59, 6.26], [3.6, 10.82, 4.4], [10.0, 4.85, 4.22], [0.18, 2.25, 2.15], [7.44, 4.81, 7.28], [10.3, 8.61, 9.86], [2.86, 4.31, 2.44], [1.82, 10.82, 6.42], [0.06, 4.56, 2.03], [8.28, 0.07, 10.22], [10.41, 1.78, 9.58], [8.46, 3.44, 2.24], [9.93, 4.34, 9.39], [6.77, 0.63, 8.24], [3.69, 8.26, 1.65], [2.62, 6.35, 4.04], [10.98, 8.92, 7.17], [0.12, 1.92, 6.82], [7.78, 5.96, 3.79], [4.17, 6.17, 0.13], [5.35, 4.38, 4.96], [9.93, 10.44, 5.41], [7.18, 6.51, 10.24], [5.24, 6.22, 3.25], [4.83, 10.08, 7.61], [1.34, 1.37, 11.13], [2.34, 8.62, 10.32], [7.28, 9.22, 6.19], [4.57, 8.5, 5.64], [0.88, 4.69, 10.85], [6.64, 8.28, 3.71], [8.64, 7.58, 7.96], [1.59, 9.73, 1.46], [5.82, 2.35, 2.98], [9.5, 7.4, 5.17], [5.34, 6.54, 8.41], [5.67, 0.72, 5.54], [10.58, 11.0, 0.29], [8.51, 2.58, 8.07], [1.06, 4.04, 8.11], [5.33, 2.78, 6.84], [9.92, 10.72, 2.68], [9.64, 6.4, 11.08], [4.09, 1.55, 8.88], [1.53, 7.09, 1.18], [5.16, 3.99, 9.22], [7.8, 2.96, 5.51], [6.21, 6.67, 5.85], [7.74, 10.99, 4.08], [7.59, 0.95, 1.52], [2.33, 7.83, 7.34], [8.11, 8.74, 0.44], [10.0, 4.15, 6.61], [0.5, 6.45, 9.02], [10.07, 6.91, 2.63], [0.68, 10.79, 9.03], [9.06, 10.47, 7.79], [2.76, 1.4, 2.0], [3.82, 2.39, 4.53], [1.1, 0.1, 3.94], [9.71, 1.71, 4.2], [5.37, 10.86, 2.67], [8.22, 2.87, 10.73]], "Si": [[9.24, 2.88, 9.48], [6.43, 6.76, 4.2], [2.08, 10.41, 4.89], [9.35, 6.32, 3.98], [4.48, 2.65, 10.01], [7.82, 10.64, 8.82], [2.37, 8.53, 0.78], [8.47, 3.67, 6.86], [9.33, 0.1, 4.13], [0.36, 3.5, 6.73], [0.33, 4.89, 9.31], [0.22, 0.65, 10.23]], "Ta": [[6.02, 2.64, 4.95], [9.19, 8.68, 6.56], [10.01, 3.27, 3.16], [5.13, 0.75, 7.47], [7.0, 2.64, 1.02], [2.99, 7.5, 5.66], [8.64, 7.78, 10.05], [4.15, 1.07, 3.14], [11.01, 6.17, 1.15], [5.62, 5.53, 10.37]], "Zr": [[5.46, 4.96, 7.06], [3.66, 6.34, 2.14], [11.11, 0.0, 7.1], [8.68, 10.57, 0.92], [0.98, 8.36, 8.85], [5.93, 8.28, 7.39], [6.03, 10.0, 4.37], [1.78, 3.24, 1.01], [3.06, 4.36, 4.64], [0.76, 0.25, 1.98]]}}, "density": {"method": "The volume that VASP's r²SCAN+rVV10 gave after the learned potential's quench.", "known_error": "It was 4% from the measured density (root mean square) in 45 oxide glasses and dense films.", "g_per_cm3": 5.0}, "thermal_conductivity": {"method": "Calculated by the harmonic theory of Allen and Feldman, in r²SCAN+rVV10 without spin, by our plane-wave PAW DFT code. That relaxed the cell's atoms again at its volume, to 0.003 eV/Å, and found its force constants by perturbation theory, at 500 eV and Γ. They were interpolated to 4×4×4 wavevectors, with the long-ranged forces of the Born charges. A mode's diffusivity sums its couplings to the others by the heat flux, and we gave that sum's delta function a Gaussian's standard deviation of 1.2 meV, which is four spacings of the lower half of the modes. The modes have Bose–Einstein statistics, and the structure is frozen at every temperature. Anharmonicity, the long free paths of sound waves, any electrons' heat and a film's interfaces are left out.", "known_error": "It usually reads low, and it failed its check on films. For about 55 bulk oxide glasses at room temperature, it gave a median 0.8 of the measured value, and 0.65 to 1.1 for eight in ten. About a quarter of those were measured as diffusivities, which we multiplied by our own heat capacities. For 19 oxide and nitride films the median was 0.8 too, but that range was 0.5 to 1.6, and it predicted the changes between one laboratory's films no better than assuming none. In–Zn and In–Ga–Zn oxides read 0.45 to 0.75, and no oxide of Hf or Zr could be checked. Other temperatures are nearly unchecked, and the cold values can be much lower still, as Si₃N₄'s was at 100 K.", "at_300_k_w_per_m_k": 0.698, "along_x_y_and_z_at_300_k_w_per_m_k": [0.646, 0.75, 0.698], "by_temperature_w_per_m_k": {"100 K": 0.362, "150 K": 0.49, "200 K": 0.58, "250 K": 0.647, "300 K": 0.698, "400 K": 0.768, "500 K": 0.811, "600 K": 0.839}}, "dielectric_response": {"method": "Perturbation theory in r²SCAN+rVV10 by our DFT code, on a shifted 2×2×2 mesh, with the ions' part from the harmonic modes at Γ. One soft mode can dominate that part in a cell.", "known_error": "These weren't themselves checked against measurements. In 356 oxide cells both constants were a median 2% above those of a method in VASP, whose static constant erred by about 25% against measured oxides. That one was 1.6 to 1.8 times too high for five of nine films with much La or Zr, and only 0.4 to 0.6 of the four highest measured constants, those of Nb₂O₅, SrTa₂O₆, LaLuO₃ and a bismuth borate.", "electronic_dielectric_constant": 3.51, "static_dielectric_constant": 12.1, "mean_born_charges_e": {"O": -2.18, "Si": 3.77, "Ta": 5.5, "Zr": 5.05}}, "run_times": ["r²SCAN+rVV10 relaxation, perturbation theory with a field and Allen–Feldman sums in our DFT code (101 atoms): 483 s on 16 vCPUs (AMD EPYC)."]}